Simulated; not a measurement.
{"formula": "CePa3Se8", "space_group": "R-3m", "property": "magnetic ground state among collinear orders", "method": {"name": "r²SCAN+rVV10", "program": "dft", "known_error": "On compounds of Ce, Yb and the actinides in our tests, it told rightly whether a magnet has a net moment or is an antiferromagnet in 29 of 41, and gave moments to 30 of 43 that have no magnetic order. Its competing phases and elements may have used any of our builds. Put on one zero, their energies agreed within 0.13 meV per atom in nine of ten, but about one magnetic run in fifty ended in another state."}, "notes": ["The moments are spins alone, and a site's is that within a sphere whose radius is about 0.4 of its atom's shortest bond.", "A label such as Pa1 counts that element's sites, in the structure's order.", "The values with spin–orbit coupling rest on a further run, with no atom moved and the spins started along c. All the others leave it out. A small change in Ce's spin doesn't show that the coupling matters little.", "The polarisation is averaged over about 0.1 eV.", "Few compounds of Pa have been made, so a missing competing phase is likelier than usual.", "r²SCAN leaves the 4f electron of trivalent Ce at the Fermi level, which can make an insulator a metal. A partly filled 4f shell has several states in r²SCAN, and a calculation can end in one that is up to 0.1 eV per atom above the lowest.", "A partly filled 5f shell has several states in r²SCAN, and a calculation can end in one that is up to 0.1 eV per atom above the lowest, with another gap and another ranking of the magnetic orders.", "The moments on protactinium are the spins alone, without the orbital moment, which opposes the spin and is usually as large or larger. The real moments on protactinium, and their order, may be quite different, or they may vanish.", "r²SCAN+rVV10 can give a metal moments that are too large, or that the real one lacks, and can choose the wrong order.", "The moment on Ce is the spin alone, without the orbital moment, which opposes the spin and is usually larger."], "caution": "Some of these results are doubtful; see the notes after them.", "structure": {"cell": {"a": 4.87, "c": 47.203}, "sites": [["Ce", "3a", 0, 0, 0], ["Pa", "3b", 0, 0, 0.5], ["Pa", "6c", 0, 0, 0.2497], ["Se", "6c", 0, 0, 0.0665], ["Se", "6c", 0, 0, 0.1871], ["Se", "6c", 0, 0, 0.3094], ["Se", "6c", 0, 0, 0.4376]], "relaxed_in": "r²SCAN+rVV10", "starting_structure": "a calculated one, made by putting other elements into a structure from the Materials Project or the Crystallography Open Database and relaxing it with the learned potential PET-OMat"}, "values": {"magnetic_order": "ferromagnetic", "kind_of_order_is_decided_in_this_method": true, "net_moment_μB_per_formula_unit": 3.0, "magnetisation_T": 0.11, "site_moments_μB": {"Ce": 0.97, "Pa1": 0.9, "Pa2": 0.59, "Se1": -0.04, "Se2": -0.05, "Se3": -0.04, "Se4": -0.05}, "spin_polarisation_at_fermi_level_percent": 100, "whole_band_gap_of_the_insulating_spin_eV": 1.8, "with_spin_orbit": {"sizes_of_spin_moments_μB": {"Ce": 0.91, "Pa": {"from": 0.5, "to": 0.81}}, "net_spin_moment_μB_per_formula_unit": 2.71}, "without_it_on_the_same_k_points": {"sizes_of_spin_moments_μB": {"Ce": 0.97, "Pa": {"from": 0.59, "to": 0.9}}, "net_spin_moment_μB_per_formula_unit": 3.0}, "list_of_orders_from_another_structure_or_filling": [{"order": "parallel spins", "energy_meV_per_magnetic_atom": 0}, {"order": "spins opposed in none of the Pa1–Pa2 pairs at 4.81 Å and half at 4.83 Å", "energy_meV_per_magnetic_atom": 5.3}, {"order": "spins opposed in none of the Pa1–Pa2 pairs at 4.81 Å and all at 4.83 Å", "energy_meV_per_magnetic_atom": 7.7}, {"order": "spins opposed in all of the Pa1–Pa2 pairs at 4.81 Å and none at 4.83 Å", "energy_meV_per_magnetic_atom": 10.0}]}, "ground_state": {"method": "r²SCAN+rVV10", "program": "dft", "energy_above_hull_meV_per_atom": 46}, "notes_on_the_results": {"notes": ["By their coarse meshes of k-points, the list's energies can be several meV off.", "The runs in the list of orders had another structure, spin state or filling of the orbitals than the ground state, so their energies don't measure the coupling of its spins.", "By an estimate, a mixture with Ce₂PaSe₅ (structure by analogy, space group Pnma), which is not calculated here, lies about 14 meV per atom below the lowest calculated mixture of competing phases, and the energy above the hull is measured from there. Such an estimate is often off by about 5 meV per atom. The estimate rests on a stored DFT result in the DFT code's r²SCAN+rVV10.", "This is the lowest state found from 19 collinear starts. The list's distances and energies, per Ce or Pa atom, are from rougher runs with fewer k-points, on one structure close to the final one. With the two compared states relaxed and with the full k-points, the best other state lies 5.1 meV per Ce or Pa atom higher. The list leaves out further states, from +10.8 up.", "Parallel spins gain 85 meV per Ce or Pa atom on leaving the crystal's symmetry, under which the electrons share a degenerate level's orbitals equally. That comes from filling some of those orbitals rather than others, together with the distortion, and mostly from the filling if the atoms hardly move.", "Spin–orbit coupling, which the search of orders leaves out, splits an f shell's levels by itself, so the real crystal may gain nothing by distorting.", "A distortion to a lower symmetry strains the crystal by up to 0.4% and shifts atoms by up to 0.01 Å, which is averaged out in the structure that is given.", "It is a half-metal, with its gap in the minority spin. r²SCAN puts the filled 5f levels of protactinium too high and the empty ones too low, which can close a gap, and then makes its magnetic order and spin polarisation unreliable.", "Spin–orbit coupling takes the ground state's density of states at the Fermi level from 0.46 to 0.74 per eV per atom. So large a change may come from a sharp peak, and is then unreliable."]}}